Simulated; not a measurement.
{"formula": "Na3GaRh2O6", "space_group": "C2/m", "property": "electric field gradients and quadrupole couplings", "method": {"name": "r²SCAN", "program": "dft", "known_error": "In our tests on 74 crystals, 83 quadrupole couplings of various elements lay typically 10% from the measured ones, and within 25% four times in five, though small ones can be far off."}, "notes": ["The gradients are for atoms at rest. Vzz is the tensor's principal value of largest size. A coupling is the size of eQVzz/h, for the isotope's tabulated quadrupole moment Q (Stone, IAEA, INDC(NDS)-0833, 2021). A site's number counts its element's sites in the structure's order.", "The remaining notes are on the crystal's structure and ground state.", "In our tests on compounds of Rh, Ir, Pd, Pt or Au with oxygen or a halogen, the gap in r²SCAN was typically 30 to 50% narrower than HSE06's, which may itself be too wide."], "structure": {"cell": {"a": 5.315, "b": 9.204, "c": 5.481, "beta": 108.83}, "sites": [["Na", "2a", 0, 0, 0], ["Na", "4g", 0, 0.3298, 0], ["Ga", "2d", 0, 0.5, 0.5], ["Rh", "4h", 0, 0.1666, 0.5], ["O", "4i", 0.2395, 0, 0.7006], ["O", "8j", 0.2303, 0.3364, 0.7001]], "relaxed_in": "r²SCAN", "starting_structure": "a calculated one from the Alexandria database"}, "values": {"sites": {"Na1": {"Vzz_1e21_V_per_m2": -0.74, "asymmetry": 0.1, "isotope": "23Na", "quadrupole_coupling_size_MHz": 1.85, "highest_NQR_line_MHz": 0.927}, "Na2": {"Vzz_1e21_V_per_m2": -0.75, "asymmetry": 0.02, "isotope": "23Na", "quadrupole_coupling_size_MHz": 1.87, "highest_NQR_line_MHz": 0.937}, "Ga": {"Vzz_1e21_V_per_m2": 3.56, "asymmetry": 0.01, "Vzz_axis": "at 59° to its shortest bond (to O)", "isotope": "69Ga", "quadrupole_coupling_size_MHz": 14.7, "highest_NQR_line_MHz": 7.36}, "Rh": {"Vzz_1e21_V_per_m2": -1.14, "asymmetry": 0.01}, "O1": {"Vzz_1e21_V_per_m2": -5.25, "asymmetry": 0.22, "isotope": "17O", "quadrupole_coupling_size_MHz": 3.25, "highest_NQR_line_MHz": 0.965}, "O2": {"Vzz_1e21_V_per_m2": -5.24, "asymmetry": 0.22, "isotope": "17O", "quadrupole_coupling_size_MHz": 3.25, "highest_NQR_line_MHz": 0.964}}}, "ground_state": {"method": "r²SCAN", "program": "dft", "energy_above_hull_meV_per_atom": 0, "magnetic_order": "none"}, "notes_on_the_results": {"notes": ["By Löwdin's projections, Ga's p orbital along the axis of Vzz holds 0.44 electrons, and the two across it 0.46 each on average. These counts move charge from anions to cations, so they compare only between sites with like neighbours, and to about 0.03 electron. In our tests an imbalance of under 0.2 electron followed the gradient poorly."]}, "run_times": {"this_property": ["r²SCAN single point with electric field gradients (12 atoms, 288 k-points): 9 s on 4 vCPUs (AMD EPYC).", "r²SCAN single point (12 atoms, 288 k-points): 14 s on 4 vCPUs (AMD EPYC).", "Together these used 92 vCPU-seconds."]}}